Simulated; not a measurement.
{"material": "amorphous Zr₅₁Nb₄₉ oxide", "family": "amorphous high-κ oxides", "design": {"base": "Zr", "second": "Nb", "second_percent": 49, "third": null, "third_percent": 0, "fourth": null, "fourth_percent": 0, "nitrogen": 0}, "nominal_atomic_percent": {"Nb": 15.1, "O": 69.18, "Zr": 15.72}, "method": "One cell of this glass, which learned potentials quenched from the melt and DFT then relaxed. One cell's values scatter about the glass's. Springs kept the hot anions from pairing. So fast a quench leaves more disorder than a real glass has, and the composition may really crystallise or unmix. VASP then calculated the cells in r²SCAN+rVV10 at one k-point, without spin. A cell counts as relaxed if no force is over 0.15 eV/Å. A learned potential proposes how the ions follow a strain or a field, and directions in which it slides are pinned. That can leave one cell's modulus a fifth too high. The moduli are Voigt's averages, an upper bound. Neighbours are counted within 1.32 times the cation's usual distance to its three nearest anions, and their means are over the cations. The mean bond length averages each kind of bond's median. The formation energy is from the elements' crystals and molecules, whose runs had their own cutoff and k-meshes, with no correction. The electrons' responses are plain r²SCAN's. The spectrum is of independent electrons on a finer mesh, with the empty bands raised by HSE06's shift. Tauc's line is fitted where α is 30,000 to 200,000 per cm, and no gap is given where it ends well below the cells' lowest transitions. The index is at 633 nm, from ε∞ in a finite field, with that spectrum's dispersion.", "check_against_measurements": {"summary": "Against measurements on dense films and bulk glasses of oxides and oxynitrides, this method's mean error, and its root-mean-square error in a change, were: density 1% low and 5% (45 cases); Young's modulus 18% low and 21% (29 cases); index 1% high and 3% (34 cases); dielectric constant κ 3% low and 37% (76 cases); Tauc gap 13% low and 23% (31 cases, and 1 with no value). Over amorphous materials of all sorts, they were 1% high and 2% for 50 bond lengths, and 1% high and 13% for 53 coordination numbers. No formation energy or thermal conductivity was compared.", "properties": {"density": {"bar": "met", "least_change_taken_as_resolved": "12%"}, "Young's modulus": {"bar": "missed, with an error in a change of 21% (23% among films), against a bar of 11% and 64% for predicting no change", "least_change_taken_as_resolved": "26%"}, "refractive index": {"bar": "missed, with an error in a change of 4.1% among films, against a bar of 3.5% and 19% for predicting no change", "least_change_taken_as_resolved": "7%"}, "dielectric constant κ": {"bar": "missed, with an error in a change of 37% (45% among films), against a bar of 15% and 90% for predicting no change", "least_change_taken_as_resolved": "57%"}, "Tauc gap": {"bar": "missed, with an error in a change of 23%, against a bar of 9% and 39% for predicting no change", "least_change_taken_as_resolved": "26%"}, "mean bond length": {"bar": "missed, with an error in a change of 2.7% among films, against a bar of 2% and 22% for predicting no change", "least_change_taken_as_resolved": "4%"}, "mean coordination number": {"bar": "missed, with an error in a change of 13% (15% among films), against a bar of 10% and 69% for predicting no change", "least_change_taken_as_resolved": "17%"}}}, "known_limit": "In the comparison with measurements, five of nine films with much La or Zr had a calculated κ of 1.6 to 1.8 times the measured one, though two of LaLuO₃ had a third too little. So a rise in κ that comes from adding either may not be real.", "atoms_in_the_cell": {"Nb": 16, "O": 72, "Zr": 16}, "density_g_per_cm3": 4.887, "youngs_modulus_gpa": 108.277, "mean_coordination": 6.125, "mean_bond_length_angstrom": 2.072, "formation_energy_ev_per_atom": -3.243, "static_dielectric_constant": 21.693, "refractive_index": 2.173, "tauc_gap_ev": 4.366, "bulk_modulus_gpa": 94.193, "shear_modulus_gpa": 41.377, "electronic_dielectric_constant": 4.515, "hse06_gap_between_levels_at_gamma_ev": 4.16, "failures": [], "structure_from_the_learned_potential": {"cubic_cell_side_angstrom": 11.176, "positions_angstrom": {"Nb": [[2.796, 10.5, 4.925], [1.524, 1.673, 2.547], [6.903, 4.714, 9.716], [3.299, 7.519, 6.285], [7.16, 0.524, 7.632], [5.749, 9.375, 0.73], [0.8, 7.669, 0.602], [9.814, 8.759, 7.218], [8.443, 6.728, 4.996], [8.794, 3.01, 5.17], [4.229, 1.219, 9.292], [10.114, 4.837, 9.538], [1.872, 4.877, 2.47], [1.445, 2.201, 5.927], [10.607, 10.813, 11.105], [6.318, 9.434, 5.563]], "O": [[11.055, 0.106, 9.349], [7.471, 3.054, 10.031], [6.677, 9.866, 7.629], [4.526, 3.402, 5.634], [8.517, 1.85, 6.688], [0.331, 8.675, 8.105], [3.15, 8.484, 4.648], [6.988, 0.105, 5.566], [0.311, 2.908, 1.864], [9.657, 1.349, 0.353], [5.308, 1.062, 3.349], [7.358, 2.212, 1.316], [5.094, 8.324, 6.669], [2.626, 0.524, 10.093], [8.707, 10.355, 10.936], [7.273, 8.286, 1.316], [5.681, 1.611, 7.333], [5.601, 4.488, 8.421], [8.839, 8.286, 8.683], [3.379, 2.53, 8.274], [2.063, 8.51, 1.71], [6.131, 0.423, 9.401], [9.342, 2.358, 3.586], [10.936, 6.637, 10.11], [5.617, 6.331, 3.16], [10.187, 7.136, 6.009], [8.513, 5.167, 8.642], [5.808, 8.702, 3.991], [4.64, 10.599, 5.427], [4.206, 9.648, 10.67], [8.423, 6.94, 3.244], [2.229, 7.153, 10.568], [4.316, 9.68, 2.041], [2.805, 4.832, 0.829], [9.894, 4.341, 0.117], [2.92, 5.447, 8.793], [2.075, 10.831, 3.266], [6.903, 5.876, 5.495], [6.238, 11.156, 0.891], [4.783, 7.338, 0.938], [1.721, 10.064, 6.309], [1.265, 9.612, 10.568], [4.814, 2.121, 10.801], [1.071, 1.094, 7.41], [8.097, 8.529, 5.775], [2.539, 3.174, 3.16], [0.713, 0.22, 1.233], [0.59, 4.957, 4.031], [9.287, 4.862, 5.291], [2.916, 8.272, 8.089], [4.166, 5.908, 5.974], [5.282, 3.779, 2.743], [1.956, 3.972, 6.294], [2.973, 6.098, 3.283], [3.153, 1.21, 1.522], [9.722, 10.551, 6.974], [10.34, 8.769, 0.543], [5.04, 7.069, 9.327], [8.106, 4.633, 2.136], [0.714, 1.543, 4.336], [5.753, 4.978, 0.105], [7.868, 6.303, 10.848], [0.171, 5.284, 8.032], [6.94, 3.115, 4.887], [1.601, 6.704, 6.477], [3.805, 10.677, 8.201], [6.607, 8.98, 10.166], [3.079, 1.27, 5.426], [0.549, 6.184, 1.631], [8.538, 0.865, 8.933], [10.728, 2.967, 6.229], [10.48, 3.044, 9.051]], "Zr": [[10.222, 1.493, 7.906], [6.971, 6.118, 1.618], [5.273, 1.49, 5.225], [5.519, 4.723, 4.471], [3.837, 4.263, 7.414], [0.165, 5.208, 5.885], [9.278, 3.085, 1.595], [7.612, 1.006, 10.85], [2.682, 10.434, 0.828], [3.984, 6.001, 10.659], [1.334, 6.832, 8.688], [1.784, 10.36, 8.555], [5.265, 2.123, 1.716], [5.052, 8.97, 8.769], [8.474, 8.243, 10.71], [4.161, 7.731, 2.854]]}}, "structure_relaxed_by_dft": {"cubic_cell_side_angstrom": 11.167, "positions_angstrom": {"Nb": [[2.795, 10.491, 4.921], [1.545, 1.664, 2.545], [6.894, 4.707, 9.707], [3.28, 7.537, 6.302], [7.184, 0.498, 7.617], [5.771, 9.328, 0.737], [0.804, 7.676, 0.63], [9.782, 8.771, 7.184], [8.413, 6.716, 4.994], [8.769, 3.016, 5.165], [4.254, 1.2, 9.264], [10.076, 4.87, 9.547], [1.857, 4.833, 2.445], [1.436, 2.216, 5.917], [10.61, 10.806, 11.093], [6.308, 9.424, 5.552]], "O": [[11.054, 0.103, 9.336], [7.474, 3.051, 10.041], [6.708, 9.819, 7.601], [4.491, 3.409, 5.638], [8.501, 1.879, 6.701], [0.298, 8.697, 8.094], [3.135, 8.479, 4.644], [6.988, 0.11, 5.565], [0.358, 2.944, 1.864], [9.649, 1.331, 0.35], [5.308, 1.043, 3.371], [7.361, 2.184, 1.328], [5.072, 8.322, 6.667], [2.639, 0.52, 10.076], [8.717, 10.331, 10.885], [7.298, 8.259, 1.309], [5.69, 1.597, 7.355], [5.553, 4.474, 8.454], [8.82, 8.25, 8.64], [3.38, 2.524, 8.276], [2.074, 8.515, 1.732], [6.135, 0.324, 9.37], [9.338, 2.35, 3.592], [10.868, 6.707, 10.121], [5.592, 6.331, 3.138], [10.165, 7.142, 5.995], [8.483, 5.161, 8.611], [5.783, 8.686, 3.99], [4.63, 10.588, 5.449], [4.222, 9.646, 10.65], [8.392, 6.902, 3.239], [2.21, 7.129, 10.581], [4.332, 9.672, 2.031], [2.785, 4.814, 0.804], [9.91, 4.335, 0.126], [2.894, 5.479, 8.779], [2.112, 10.834, 3.244], [6.862, 5.879, 5.484], [6.257, 11.108, 0.898], [4.777, 7.352, 0.918], [1.716, 10.052, 6.312], [1.266, 9.587, 10.564], [4.908, 2.055, 10.784], [1.078, 1.093, 7.392], [8.093, 8.534, 5.74], [2.573, 3.154, 3.167], [0.737, 0.241, 1.218], [0.619, 4.946, 4.05], [9.268, 4.864, 5.311], [2.889, 8.298, 8.112], [4.128, 5.921, 5.97], [5.297, 3.78, 2.718], [1.937, 3.983, 6.327], [2.958, 6.08, 3.251], [3.182, 1.209, 1.508], [9.65, 10.575, 6.969], [10.342, 8.796, 0.582], [5.041, 7.069, 9.309], [8.11, 4.606, 2.13], [0.719, 1.532, 4.32], [5.752, 4.988, 0.11], [7.896, 6.271, 10.841], [0.152, 5.312, 8.059], [6.915, 3.133, 4.896], [1.576, 6.731, 6.483], [3.822, 10.677, 8.173], [6.637, 8.941, 10.162], [3.068, 1.264, 5.424], [0.541, 6.174, 1.625], [8.53, 0.88, 8.931], [10.722, 2.951, 6.196], [10.454, 3.075, 9.03]], "Zr": [[10.22, 1.513, 7.91], [6.972, 6.095, 1.618], [5.252, 1.497, 5.243], [5.474, 4.727, 4.454], [3.809, 4.271, 7.423], [0.164, 5.226, 5.897], [9.281, 3.065, 1.596], [7.586, 0.991, 10.834], [2.715, 10.431, 0.814], [3.985, 5.997, 10.632], [1.303, 6.873, 8.703], [1.784, 10.351, 8.545], [5.276, 2.095, 1.725], [5.081, 8.988, 8.771], [8.517, 8.214, 10.68], [4.126, 7.726, 2.848]]}}, "run_times": ["melt and quench on the learned potential PET-MAD-S 1.6 (with VASP's single points, to correct its pressure), 6 runs (97 to 104 atoms): 6,496 to 9,481 s each on 4 vCPUs (AMD EPYC).", "r²SCAN+rVV10 relaxation in VASP, 6 runs (97 to 104 atoms): 423 to 1,156 s each on 16 vCPUs (AMD EPYC, Intel Xeon).", "r²SCAN response to a field in VASP, 4 runs (97 to 104 atoms): 2,808 to 4,206 s each on 16 vCPUs (AMD EPYC).", "r²SCAN+rVV10 force constants in VASP, 4 runs (97 to 104 atoms): 559 to 879 s each on 16 vCPUs (AMD EPYC, Intel Xeon).", "r²SCAN+rVV10 elastic constants in VASP, 6 runs (97 to 104 atoms): 900 to 1,486 s each on 16 vCPUs (AMD EPYC, Intel Xeon).", "HSE06 levels in VASP, 4 runs (97 to 104 atoms): 270 to 340 s each on 16 vCPUs (AMD EPYC, Intel Xeon).", "r²SCAN optical spectrum in VASP, 4 runs (97 to 104 atoms): 710 to 1,347 s each on 16 vCPUs (AMD EPYC)."]}